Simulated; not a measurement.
{"formula": "AgAl3As2Se2", "space_group": "P-4m2", "property": "point defect", "of": {"defect": "As vacancy"}, "method": {"name": "DD-RSH-CAM supercell at one k-point, with the atoms held where r²SCAN left them after a search in PBEsol, and corrected for its size", "program": "VASP 6.6.1, with our DFT code for the band gap and the permittivities, and pydefect 0.10.1 for the correction", "known_error": "Seven anion vacancies' levels were 0.2 eV from measured ones on average."}, "notes": ["Charges from +3 to −3 were calculated, in a supercell of 64 atoms whose images lie 11.3 Å apart. There, at one mean-value k-point, away from Γ, VASP relaxed 19 defect structures with PBEsol, and then, with r²SCAN, the best at each charge that the defect held. A relaxation stops, often at its first step in the second functional, once it is predicted to gain under 4 meV more in the first or 8 meV in the second, and that gain is counted. One that runs out of steps may have up to 50 meV left. The size correction (after Kumagai and Oba) uses a static permittivity of 8.9 to 9.4 by axis.", "Only the nearest neighbours are listed, so longer bonds may be left out.", "The remaining notes are on the crystal's structure and ground state.", "r²SCAN puts Cu's and Ag's filled d levels too high, so such a compound's gap is typically 0.6 to 1.1 eV too narrow, and can close."], "caution": "Some of these results are doubtful; see the notes after them.", "values": {"host_band_gap_eV": 2.44, "stable_charges": [1, -1, -3], "further_charges_may_be_stable": true, "transition_levels": [{"charges": "+1/-1", "above_valence_band_eV": 1.37, "below_conduction_band_eV": 1.07}, {"charges": "-1/-3", "above_valence_band_eV": 2.26, "below_conduction_band_eV": 0.19}]}, "structure": {"cell": {"a": 3.989, "c": 11.963}, "sites": [["Ag", "1a", 0, 0, 0], ["Al", "1d", 0, 0, 0.5], ["Al", "2f", 0.5, 0.5, 0.2622], ["As", "2g", 0, 0.5, 0.3806], ["Se", "2g", 0, 0.5, 0.8536]], "relaxed_in": "r²SCAN", "starting_structure": "a calculated one, made by putting other elements into a structure from the Materials Project or the Crystallography Open Database and relaxing it with the learned potential PET-OMat"}, "ground_state": {"method": "r²SCAN", "program": "our DFT code", "energy_above_hull_meV_per_atom": 18, "magnetic_order": "none"}, "notes_on_the_results": {"notes": ["VASP then ran DD-RSH-CAM on five of the defect's structures and on the perfect cell, with the atoms held. Those are the states that were stable in r²SCAN or might become so, and the hybrid hasn't tested any other charge. The valence-band top is the perfect cell's highest level, moved by r²SCAN's step from its k-point to the true top, and the gap of 2.4 eV is DD-RSH-CAM's by our DFT code. DD-RSH-CAM's share of exact exchange falls from 100% at short range to 14% at long range, which is the inverse of the crystal's electronic permittivity, and is half way between at 0.4 Å.", "As the Fermi level rises through the gap, the defect's charge goes from +1 to −1, then −3. (+1/−1) lies 1.37 eV above the valence-band top and 1.07 eV below the conduction-band bottom. It takes more than one electron at once (negative U), and there the charge 0 lies 0.25 eV higher. (−1/−3) lies 2.26 eV above the valence-band top and 0.19 eV below the conduction-band bottom. It takes more than one electron at once (negative U), and there the charge −2 lies 0.13 eV higher.", "Counting from the valence-band top, the study from r²SCAN's energies, in HSE06's gap of 2.1 eV, has (+1/−1) at 1.11 eV; (−1/−3) at 2.01 eV. That puts (+1/−1) 0.95 eV and (−1/−3) 0.06 eV below HSE06's conduction-band bottom.", "At a charge of +1, its 4 nearest Al (at first 2.45 Å away) move by up to 0.7 Å outwards and 0.3 Å inwards. At a charge of −1, its 4 nearest Al (at first 2.45 Å away) move about 0.35 Å inwards. At a charge of −3, one Al atom nearby moves 1.4 Å towards the site, and then has 3 Al at 2.59 to 2.64 Å and 3 As at 2.88 to 3.02 Å.", "That near the conduction-band bottom, and at so high a charge, (−1/−3) may not lie in the gap at all, given the error of the correction for the cell's size.", "The study in r²SCAN has these doubts, which the hybrid hasn't tested. With the Fermi level at the valence-band top, Se on As's site and a distant vacancy of Se together cost 2.1 eV less, so there this vacancy may turn into such a pair."]}, "run_times": {"this_property": ["Our DFT code, r²SCAN DFPT permittivity and Born charges with their ground state (8 atoms, 100 k-points, further k-points of its own for the field's response): 1.7 min on 4 vCPUs (Intel Xeon).", "Our DFT code, RPA@r²SCAN dielectric matrix at one q-point with its ground state (8 atoms, 4 k-points, 794 empty bands, 150 eV screening cutoff): 13 s on 16 vCPUs (AMD EPYC).", "Our DFT code, DD-RSH-CAM single point (8 atoms, 50 k-points): 36 s on 16 vCPUs (AMD EPYC).", "Our DFT code, DD-RSH-CAM's screened stand-in single point with band energies (8 atoms, 50 k-points, bands at 2 k-points): 74 s on 16 vCPUs (AMD EPYC).", "Our DFT code, r²SCAN single point (8 atoms, 50 k-points): 8 s on 4 vCPUs (AMD EPYC).", "Our DFT code, HSE06 single point with band energies (8 atoms, 50 k-points, bands at 2 k-points): 29 s on 16 vCPUs (AMD EPYC).", "Our DFT code, r²SCAN single point with band energies (8 atoms, 150 k-points, bands at 4 k-points): 11 s on 4 vCPUs (AMD EPYC).", "Our DFT code, r²SCAN DFPT Γ-point phonons, permittivity and Born charges with their ground state (8 atoms, 100 k-points, further k-points of its own for the field's response): 30 s on 16 vCPUs (AMD EPYC).", "pydefect, finite-size charge corrections, 24 runs: 2 to 4 s each on 4 vCPUs (AMD EPYC), summing to 67 s.", "Its runs, timed or not, include those on the perfect crystal, and the semilocal search for the defect's structures."]}}